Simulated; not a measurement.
{"what": "the N 1s XPS line at a defect", "defect": "a vacancy of Ga", "place": "3.4 Å into the GaN from interface 1, the Ga face, (0001), of GaN under Al₂O₃", "stack": "Al₂O₃ on GaN(0001)", "series": ["XPS lines: the Ga vacancy in a stack of Al₂O₃ on GaN(0001), by its depth at interface 1, the Ga face, (0001), of GaN under Al₂O₃"], "model": "The clean cell has 285 atoms and is 11.5 × 11.5 Å in the plane. It repeats 13 Å of GaN and 11 Å of amorphous Al₂O₃, with no vacuum. The cell is a periodic stack of 13 Å of GaN(0001), at its own r²SCAN lattice in the plane, and 11 Å of amorphous Al₂O₃, of about 3.2 g/cm³. The channel's two faces have 14 Ga–O, 12 N–Al, 3 N–H and 1 Ga–H bonds. The film has just enough oxygen to close every shell. The learned potentials NEP89 and PET-MAD melted the film and cooled it over about 110 ps, with restraints that kept the faces' chosen bonds, the layers and a small dipole, and hindered its crystallising. It was chosen from several such quenches for a clean gap and a weak field in the channel, in r²SCAN. r²SCAN made and undid 24 defects in it, to let it settle, and relaxed its atoms and its period. A real interface has many local structures, and this is only one model. The disorder of so small a cell leaves a built-in field of about 0.9 V/nm in the film, in HSE06, which shifts its levels with depth. The Al₂O₃ has partly ordered, following the crystal, with its O in five planes, so it is no true glass, though its band edges are taken as the glass's.", "method": "XPS binding energies by ΔSCF in VASP 6.6.1, with plane waves to 420 eV and PAW potentials, in the screened hybrid HSE06, the meta-GGA r²SCAN and the GGA PBEsol, each self-consistent. A binding energy is the total energy with one core electron taken from one atom, less the ground state's, with the atoms held. The valence electrons relax about the hole. The hole is spherical and has no spin, and the other core electrons are frozen, so there are no multiplets, spin–orbit splittings, satellites or widths. The structures were relaxed beforehand in our DFT code's HSE06. The runs have the one k-point (¼, ¼, ¼). The electron leaves the cell, and the hole's periodic images are removed by this study's own solution of Komsa and Pasquarello's model, with the layers' calculated optical permittivities. That leaves a lone hole at its nearest interface, with the thick layer on each side going on for ever, and with any layer of under 8.5 Å between them as it is. No layer has free carriers. The defect has the lowest form that a search found near its site, from starts that were built by rule or proposed by learned potentials. It's named as it was built, and its bonds show what it became. Only a few of the added and near atoms have a hole. Most near ones were picked for a bond to an added atom or for the largest change of their potential in our DFT code, so they aren't typical. Each charge has the spin that a search for lower electronic states found in our DFT code, and keeps it with the hole. Of the charges that stayed at the defect, those given are up to three that HSE06 has lowest as the Fermi level crosses the gap of GaN, with the one at its top, and the neutral one of a bare O vacancy. None under −4 was tried, and those over +4 only for some impurities and added protons. The defect's own images are removed by that model too, with static permittivities, and its cell is lined up with the clean stack at the far atoms. The PAW files are Al_GW, Ga_d, H, N and O. VASP's warning from BRMIX comes once, as a charged cell's run starts from neutral atoms' densities, and is harmless there. Where mixing didn't settle, a run went on by direct minimisation, and any error from FEXCP is that first try's.", "known_errors": "Against measurements, this study's HSE06 values (r²SCAN's at metals) were off on average by 0.32 eV (28.4%) in 55 shifts of atoms at interfaces or defects (with the right sign in 50 of the 51 of 0.3 eV or more), 0.33 eV (12.1%) in 16 shifts between layers (with the right sign in 16 of the 16 of 0.3 eV or more) and 0.42 eV (42% of a typical shift of 1 eV) in 38 lines counted from another element's or from a metal's Fermi level. Our marks are 25% with nine right signs in ten for each of the first two groups, and 0.5 eV for the third. By those, the first misses. Without GeO₂'s values, whose miss led us to change Ge's PAW file, the first group was 0.29 eV (26.6%) off, and the first misses. 49 more measured values have no calculated one. A measured peak's assignment to a bonding is itself often inferred, and some were measured on another shell, as Ga's and Ge's 3d. As a test of the frozen core, HSE06's shifts between gas molecules were set against all-electron ΔSCF in PySCF: N 1s was, on average over 5 shifts, 0.07 eV (2%) off. In r²SCAN, a cell of twice the area moved six shifts in three clean stacks by up to 0.04 eV (4% of a shift of 1 eV), and a 4 × 4 mesh of k-points by up to 0.01. A shift between two layers includes this model's interface dipole. Its error can only be judged from the band offsets, which have the functional's own error too. In our DFT code's HSE06 its barrier for holes from GaN into amorphous Al₂O₃, at its (0001) face, is 0.65 eV (60%) under the median of 5 laboratories' measurements, which span 1.4 eV. In our DFT code's HSE06 its barrier for holes from GaN into amorphous Al₂O₃, at its (000-1) face, is 0.56 eV (28%) under one laboratory's measurement. Over this study's defects the size checks average 0.02, 0.03 and 0.07 eV at charges 0, ±1 and ±2 (about 9, 3 and 6% of the initial-state changes), though far-reaching forms have none. At ±3 and ±4, where few have one, the correction for the defect's images averages 0.4 eV (25%). No higher charge has one, so those are the least sure. ", "notes": ["With the defect in charge +3, a neighbouring N has moved into the vacant site; N125 lies 2.2 Å from its own site in the clean stack; N125 has moved onto the site of Ga110; 9 bonds beyond the defect's own atoms have formed or broken, so the changes include a rearrangement of the stack.", "With the defect in charge +2, a neighbouring N has moved into the vacant site; N125 lies 2.1 Å from its own site in the clean stack; N125 has moved onto the site of Ga110; 9 bonds beyond the defect's own atoms have formed or broken, so the changes include a rearrangement of the stack.", "With the defect in charge −3, 4 bonds beyond the defect's own atoms have formed or broken, so the changes include a rearrangement of the stack.", "An unpaired electron splits the lines of the atoms that it lies on, and the values are of the mean.", "No value is given where it wasn't run, as r²SCAN's hole had drawn electrons into an empty level. That is so in HSE06 for N125 in charge +3 and N125 in charge +2.", "No value is given where the hole pulls an empty level under the filled ones, and draws electrons into it, which sudden photoemission need not do. That is so in r²SCAN and PBEsol for N125 in charge +3 and N125 in charge +2."], "conventions": "A shift is positive where the binding energy is higher, and counts from a layer's mean line in the clean stack: N 1s from that of the GaN. A mean line is that of the layer's regular inner atoms, with their mean initial state and the mean screening of up to three of them. A shift's initial-state part is that of the core's Kohn–Sham level in the ground state, and its final-state part is the rest, which comes from how the hole is screened. Each binding energy is calculated as a difference from the same line in a gas, and put on an absolute scale by the measured N 1s at 405.56 eV in NH₃ (as given in Huang, J. Chem. Theory Comput., 20, 7990, 2024). A shift uses no measured value. The valence edge of GaN is its bulk's, at the layer's middle in the clean stack, in each functional's own bands, and a crystal's includes spin–orbit coupling. Its distance from this cell's last filled level is our DFT code's, with r²SCAN's for PBEsol. A measurement from the Fermi level is higher by that level's height over the edge. An IAO charge is an atom's charge in our DFT code's intrinsic atomic orbitals, in HSE06, without the hole. Atoms keep their numbers in the clean stack. A depth counts from the plane that divides two layers, which an interface's own atoms can lie on either side of. Interface 1 is the Ga face, (0001), of GaN under Al₂O₃. Interface 2 is the N face, (000-1), of GaN under Al₂O₃. Added atoms follow the last. A change is an atom's binding energy with the defect, less its own in the clean stack. Places in Å count from the defect's centre, with z across the layers. In the model of the images the defect is three Gaussian charges of either sign, at that centre and 4 Å above and below it, which add up to its own and are fitted to the far atoms' levels. A size check is what a cell of twice the area, relaxed again, would add to a line's initial-state part, going by the potential at that atom in our DFT code's HSE06. The values don't include it.", "mean_lines_of_the_clean_stack": [{"line": "N 1s", "layer": "GaN", "inner_atoms": 45, "of_which_a_hole_counts_in_the_mean": 1, "shift_eV": "the zero", "N 1s binding energy from the valence edge of GaN, eV": {"HSE06": 395.28, "r²SCAN": 395.74, "PBEsol": 396.2}, "standard_deviation_of_their_initial_state_shifts_in_PBEsol_eV": 0.04, "slope_of_the_layer's_initial_state_shifts_along_z_in_PBEsol_eV_per_nm": -0.08, "part of the line that is screening by the other layers, in the continuum model, eV": 0.04}], "the_same_atoms_in_the_clean_stack": [{"atom": "N125", "place": "1.5 Å into the GaN from interface 1", "bonds_angstrom": {"Ga143": 1.94, "Ga136": 1.95, "Ga139": 1.961, "Ga110": 1.966}, "iao_charge": -0.85, "N 1s shift, eV": {"HSE06": 0.03, "r²SCAN": 0.02, "PBEsol": 0.02}, "parts_of_PBEsol's_shift_eV": {"initial_state": -0.03, "final_state": 0.05}}, {"atom": "N94", "place": "4.1 Å into the GaN from interface 1", "bonds_angstrom": {"Ga109": 1.936, "Ga110": 1.945, "Ga119": 1.946, "Ga79": 1.954}, "iao_charge": -0.85, "N 1s shift, eV": {"HSE06": 0.01, "r²SCAN": 0.01, "PBEsol": 0.01}, "parts_of_PBEsol's_shift_eV": {"initial_state": -0.01, "final_state": 0.02}}], "with_the_defect": [{"charge": "+3", "net_spin_moment_mu_B": 0, "Fermi levels at which our DFT code's HSE06 has it lowest of the charges that stayed at the defect, in eV over the valence edge of GaN where that layer comes nearest, in a gap of 3.21 eV": [0.1, 1.16], "place": "3.4 Å into the GaN from interface 1", "new_bonds_angstrom": {"N91–N125": 1.35, "N98–N125": 1.35, "Ga136–O225": 2.05, "Ga139–O151": 1.92, "Ga143–O151": 1.91, "O212–Al252": 2.0}, "broken_bonds_angstrom": {"N125–Ga136": 3.51, "N125–Ga139": 3.86, "N125–Ga143": 3.29, "O151–Al230": 3.09, "O151–Al275": 3.58, "Al203–O237": 2.39, "O212–Al231": 2.89, "O225–Al252": 3.76}, "atoms_with_a_hole": [{"atom": "N125", "which": "0.6 Å from the defect's centre", "place": "3.6 Å into the GaN from interface 1", "bonds_angstrom": {"N98": 1.349, "N91": 1.353}, "bond_angles_degrees": [120], "iao_charge": 0.11, "size_check_eV": 0.08}, {"atom": "N94", "which": "2.0 Å from the defect's centre", "place": "4.1 Å into the GaN from interface 1", "bonds_angstrom": {"Ga109": 1.866, "Ga119": 1.877, "Ga79": 1.901}, "bond_angles_degrees": [110, 110, 112], "iao_charge": -0.86, "N 1s shift, eV": {"HSE06": -0.56, "r²SCAN": -0.47, "PBEsol": -0.41}, "parts_of_PBEsol's_shift_eV": {"initial_state": 0.04, "final_state": -0.45}, "change_eV": {"HSE06": -0.57, "r²SCAN": -0.48, "PBEsol": -0.43}, "parts_of_PBEsol's_change_eV": {"initial_state": 0.05, "final_state": -0.48}, "size_check_eV": -0.13}], "near_atoms_angstrom": {"N125": [0.12, 0.58, -0.16], "N98": [1.34, 0.65, -0.74], "N91": [-0.94, 1.21, -0.71], "N94": [-0.5, -1.76, -0.7], "O151": [-0.09, 0.03, 2.81], "Ga114": [2.94, -0.67, -0.04], "Ga109": [0.8, -2.93, -0.04], "Ga120": [-2.99, 0.78, 0.01], "Ga119": [-2.18, -2.26, -0.03], "Ga79": [-0.47, -1.75, -2.6], "Ga107": [2.17, 2.45, 0.01], "Ga143": [1.72, 0.62, 2.72], "Ga106": [-0.84, 3.17, 0.04], "Ga83": [1.68, 0.6, -2.76], "Ga76": [-1.25, 1.32, -2.74], "N65": [-0.02, 0.01, -3.35], "Ga139": [-0.53, -1.84, 2.78]}, "PBEsol's initial-state changes of the near atoms' lines, with no hole, eV": {"N125 1s": 4.23, "N98 1s": 2.55, "N91 1s": 2.51, "N94 1s": 0.05, "O151 1s": 2.28, "Ga114 2p": 1.35, "Ga109 2p": 0.48, "Ga120 2p": 1.37, "Ga119 2p": 0.5, "Ga79 2p": 0.37, "Ga107 2p": 1.39, "Ga143 2p": 1.42, "Ga106 2p": 1.31, "Ga83 2p": 0.9, "Ga76 2p": 0.87, "N65 1s": 0.59, "Ga139 2p": 1.08}}, {"charge": "+2", "net_spin_moment_mu_B": 1, "hirshfeld_spins_in_dft's_HSE06": {"N125": 0.61}, "Fermi levels at which our DFT code's HSE06 has it lowest of the charges that stayed at the defect, in eV over the valence edge of GaN where that layer comes nearest, in a gap of 3.21 eV": [1.17, 1.87], "place": "3.4 Å into the GaN from interface 1", "new_bonds_angstrom": {"N91–N125": 1.45, "N98–N125": 1.45, "Ga136–O225": 2.09, "Ga139–O151": 1.92, "Ga143–O151": 1.91, "O212–Al252": 1.99}, "broken_bonds_angstrom": {"N125–Ga136": 3.38, "N125–Ga139": 3.82, "N125–Ga143": 3.15, "O151–Al230": 3.04, "O151–Al275": 3.53, "Al203–O237": 2.41, "O212–Al231": 2.9, "O225–Al252": 3.74}, "atoms_with_a_hole": [{"atom": "N125", "which": "0.7 Å from the defect's centre", "place": "3.5 Å into the GaN from interface 1", "bonds_angstrom": {"N98": 1.446, "N91": 1.449}, "bond_angles_degrees": [119], "iao_charge": -0.06, "size_check_eV": 0.04}, {"atom": "N94", "which": "2.0 Å from the defect's centre", "place": "4.2 Å into the GaN from interface 1", "bonds_angstrom": {"Ga109": 1.841, "Ga119": 1.85, "Ga79": 1.871}, "bond_angles_degrees": [112, 112, 114], "iao_charge": -0.91, "N 1s shift, eV": {"HSE06": -1.12, "r²SCAN": -1.04, "PBEsol": -0.97}, "parts_of_PBEsol's_shift_eV": {"initial_state": -0.84, "final_state": -0.13}, "change_eV": {"HSE06": -1.13, "r²SCAN": -1.05, "PBEsol": -0.98}, "parts_of_PBEsol's_change_eV": {"initial_state": -0.83, "final_state": -0.15}, "size_check_eV": -0.01}], "near_atoms_angstrom": {"N125": [0.15, 0.65, -0.05], "N98": [1.43, 0.7, -0.71], "N91": [-0.99, 1.29, -0.68], "N94": [-0.53, -1.84, -0.72], "O151": [-0.1, 0.03, 2.86], "Ga114": [2.9, -0.64, -0.06], "Ga120": [-2.93, 0.78, -0.02], "Ga109": [0.79, -2.93, -0.05], "Ga119": [-2.19, -2.27, -0.04], "Ga79": [-0.47, -1.76, -2.59], "Ga83": [1.68, 0.58, -2.69], "Ga76": [-1.25, 1.3, -2.67], "Ga107": [2.16, 2.42, -0.01], "Ga143": [1.7, 0.63, 2.69], "Ga106": [-0.84, 3.14, 0.01], "N65": [-0.02, 0.0, -3.33], "Ga139": [-0.53, -1.84, 2.77]}, "PBEsol's initial-state changes of the near atoms' lines, with no hole, eV": {"N125 1s": 2.37, "N98 1s": 1.79, "N91 1s": 1.78, "N94 1s": -0.83, "O151 1s": 1.97, "Ga114 2p": 0.91, "Ga120 2p": 0.94, "Ga109 2p": 0.02, "Ga119 2p": 0.05, "Ga79 2p": -0.08, "Ga83 2p": 0.48, "Ga76 2p": 0.46, "Ga107 2p": 0.68, "Ga143 2p": 1.1, "Ga106 2p": 0.63, "N65 1s": 0.22, "Ga139 2p": 0.8}}, {"charge": "−3", "net_spin_moment_mu_B": 0, "Fermi levels at which our DFT code's HSE06 has it lowest of the charges that stayed at the defect, in eV over the valence edge of GaN where that layer comes nearest, in a gap of 3.21 eV": [1.87, 3.21], "place": "3.4 Å into the GaN from interface 1", "new_bonds_angstrom": {"O155–Al213": 1.81, "O181–Al209": 1.91}, "broken_bonds_angstrom": {"O181–Al213": 3.19, "Al196–O234": 2.42}, "atoms_with_a_hole": [{"atom": "N125", "which": "2.2 Å from the defect's centre", "place": "1.3 Å into the GaN from interface 1", "bonds_angstrom": {"Ga143": 1.831, "Ga139": 1.836, "Ga136": 1.849}, "bond_angles_degrees": [112, 114, 119], "iao_charge": -0.91, "N 1s shift, eV": {"HSE06": -2.41, "r²SCAN": -2.32, "PBEsol": -2.24}, "parts_of_PBEsol's_shift_eV": {"initial_state": -2.41, "final_state": 0.17}, "change_eV": {"HSE06": -2.43, "r²SCAN": -2.34, "PBEsol": -2.26}, "parts_of_PBEsol's_change_eV": {"initial_state": -2.38, "final_state": 0.12}}, {"atom": "N94", "which": "2.1 Å from the defect's centre", "place": "4.2 Å into the GaN from interface 1", "bonds_angstrom": {"Ga109": 1.833, "Ga119": 1.839, "Ga79": 1.844}, "bond_angles_degrees": [114, 115, 115], "iao_charge": -0.91, "N 1s shift, eV": {"HSE06": -2.64, "r²SCAN": -2.54, "PBEsol": -2.45}, "parts_of_PBEsol's_shift_eV": {"initial_state": -2.53, "final_state": 0.08}, "change_eV": {"HSE06": -2.65, "r²SCAN": -2.55, "PBEsol": -2.46}, "parts_of_PBEsol's_change_eV": {"initial_state": -2.52, "final_state": 0.06}}], "near_atoms_angstrom": {"N94": [-0.49, -1.92, -0.74], "N98": [1.91, 0.62, -0.77], "N125": [0.01, -0.05, 2.17], "N91": [-1.46, 1.46, -0.75], "Ga109": [0.86, -2.96, -0.05], "Ga114": [3.02, -0.67, -0.09], "Ga119": [-2.16, -2.24, -0.05], "Ga143": [1.71, 0.54, 2.55], "Ga79": [-0.45, -1.72, -2.58], "Ga120": [-3.04, 0.83, -0.06], "Ga107": [2.15, 2.3, -0.06], "Ga136": [-1.28, 1.2, 2.64], "Ga139": [-0.44, -1.78, 2.58], "Ga83": [1.74, 0.57, -2.6], "Ga106": [-0.89, 3.05, -0.02], "Ga76": [-1.32, 1.32, -2.58], "N65": [-0.01, 0.05, -3.29]}, "PBEsol's initial-state changes of the near atoms' lines, with no hole, eV": {"N94 1s": -2.52, "N98 1s": -2.49, "N125 1s": -2.38, "N91 1s": -2.52, "Ga109 2p": -1.37, "Ga114 2p": -1.36, "Ga119 2p": -1.42, "Ga143 2p": -1.23, "Ga79 2p": -1.4, "Ga120 2p": -1.37, "Ga107 2p": -1.32, "Ga136 2p": -1.22, "Ga139 2p": -1.38, "Ga83 2p": -1.39, "Ga106 2p": -1.35, "Ga76 2p": -1.41, "N65 1s": -1.12}}], "agreement_of_the_functionals_on_the_changes": {"margin": 0.1, "all methods": {"on_each_atom's_sign": {"agree": 4, "disagree": 0}, "on_each_pair's_order": {"agree": 6, "disagree": 0}}, "r²SCAN against HSE06": {"on_each_atom's_sign": {"agree": 4, "disagree": 0}, "on_each_pair's_order": {"agree": 6, "disagree": 0}, "mean_difference": 0.09, "mean_absolute_difference_as_percent_of_the_mean_size": 5.3, "mean_absolute_difference_in_changes_between_atoms_as_percent_of_their_mean_size": 0.8}, "PBEsol against HSE06": {"on_each_atom's_sign": {"agree": 4, "disagree": 0}, "on_each_pair's_order": {"agree": 6, "disagree": 0}, "mean_difference": 0.163, "mean_absolute_difference_as_percent_of_the_mean_size": 9.6, "mean_absolute_difference_in_changes_between_atoms_as_percent_of_their_mean_size": 2.3}}, "median minutes for one hole on 32 CPUs, with each functional starting from the last one's orbitals": {"PBEsol": 7.5, "r²SCAN": 9.8, "HSE06": 60.3}, "run_times": ["single points of the ground state in VASP, in PBEsol, then r²SCAN, then HSE06, 4 runs (284 to 285 atoms): 3,244 to 5,941 s each on 32 vCPUs (AMD EPYC).", "single points with a core hole in VASP, in PBEsol, then r²SCAN, then HSE06, 7 runs (284 to 285 atoms): 3,429 to 6,373 s each on 32 vCPUs (AMD EPYC, Intel Xeon).", "single points with a core hole in VASP, in PBEsol, then r²SCAN, 2 runs (284 atoms): 1,032 to 1,189 s each on 32 vCPUs (AMD EPYC)."]}